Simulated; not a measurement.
{"formula": "Mg2Ga", "space_group": "Pnma", "property": "electric field gradients and quadrupole couplings", "method": {"name": "r²SCAN", "program": "dft", "known_error": "In our tests on 74 crystals, 83 quadrupole couplings of various elements lay typically 10% from the measured ones, and within 25% four times in five, though small ones can be far off."}, "notes": ["The gradients are for atoms at rest. Vzz is the tensor's principal value of largest size. A coupling is the size of eQVzz/h, for the isotope's tabulated quadrupole moment Q (Stone, IAEA, INDC(NDS)-0833, 2021). A site's number counts its element's sites in the structure's order."], "caution": "Some of these results are doubtful; see the notes after them.", "structure": {"cell": {"a": 7.835, "b": 3.387, "c": 8.945}, "sites": [["Mg", "4c", 0.0483, 0.25, 0.1495], ["Mg", "4c", 0.1217, 0.25, 0.588], ["Ga", "4c", 0.2552, 0.25, 0.8664]], "relaxed_in": "r²SCAN", "starting_structure": "a calculated one from the Alexandria database"}, "values": {"sites": {"Mg1": {"Vzz_1e21_V_per_m2": -0.2, "asymmetry": 0.36, "isotope": "25Mg", "quadrupole_coupling_size_MHz": 0.985, "highest_NQR_line_MHz": 0.288}, "Mg2": {"Vzz_1e21_V_per_m2": -0.74, "asymmetry": 0.57, "isotope": "25Mg", "quadrupole_coupling_size_MHz": 3.54, "highest_NQR_line_MHz": 1.01}, "Ga": {"Vzz_1e21_V_per_m2": 7.76, "asymmetry": 0.51, "Vzz_axis": "along b", "isotope": "69Ga", "quadrupole_coupling_size_MHz": 32.1, "highest_NQR_line_MHz": 16.7}}}, "ground_state": {"method": "r²SCAN", "program": "dft", "energy_above_hull_meV_per_atom": 12, "magnetic_order": "none"}, "notes_on_the_results": {"notes": ["By Löwdin's projections, Ga's p orbital along the axis of Vzz holds 0.92 electrons, and the two across it 1.33 each on average. These counts move charge from anions to cations, so they compare only between sites with like neighbours, and to about 0.03 electron. In our tests such counts followed large changes of a gradient, but not always those of about 10%.", "At Mg1 and Mg2, a coarser mesh of k-points may change the gradient by up to a quarter, or by 0.04 × 10²¹ V/m² where it is small.", "The remaining notes are on the crystal's structure and ground state.", "The crystal lies 12 meV per atom above another structure of this formula, a measured one (COD 1523635) in space group P-62c."]}, "run_times": {"this_property": ["r²SCAN single point with electric field gradients, 2 runs (12 atoms): 11 s (780 k-points) and 11 s (400 k-points) on 16 vCPUs.", "r²SCAN single point (12 atoms, 400 k-points): 6 s on 16 vCPUs (AMD EPYC).", "Together these used 7.5 vCPU-minutes."]}}